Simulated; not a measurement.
{"formula": "Mg3MnO4", "space_group": "Cmmm", "property": "magnetocrystalline anisotropy and orbital moments", "method": {"name": "r²SCAN with spin–orbit coupling, in the projected form, by second variation", "program": "dft", "known_error": "On insulators with first-row d³ or high-spin d⁵ ions in our tests, it missed the measured anisotropy by up to 0.35 meV per magnetic atom. On eight of those in the DFT code, second variation missed by up to 0.13 meV, which was half of that crystal's measured value, and gave the wrong sign for one with a tiny anisotropy. r²SCAN has no unique form for spins that can tilt. On 60 random magnets with small cells, in the DFT code but with older PAW data and coarser k-meshes, the spin–orbit part in its multicollinear form, which we trust less, differed from the projected form's by a median of 21%, and had the other sign for 6. In the projected form, second variation came within 10% of self-consistent runs for 56 of the 58 of those that had both."}, "notes": ["The anisotropy is for 0 K, and includes the dipolar energy. We haven't tested the orbital moments against measurements.", "An element's sites are numbered as they come in the structure.", "The remaining notes are on the crystal's structure and ground state.", "In our tests on oxides of divalent Mn or Ni, the gap in r²SCAN with a U was mostly too narrow, by up to 1.8 eV.", "r²SCAN+U can choose the wrong magnetic order, or give one to a crystal that really has none."], "caution": "Some of these results are doubtful; see the notes after them.", "structure": {"cell": {"a": 6.057, "b": 8.551, "c": 3.013}, "sites": [["Mg", "2a", 0, 0, 0], ["Mg", "4f", 0.25, 0.25, 0.5], ["Mn", "2b", 0.5, 0, 0], ["O", "4h", 0.239, 0, 0.5], ["O", "4i", 0, 0.2453, 0]], "relaxed_in": "r²SCAN+U (U = 1.7 eV on Mn)", "starting_structure": "a calculated one from the Alexandria database"}, "values": {"anisotropy_constant_MJ_per_m3": 0.042, "anisotropy_energy_meV_per_magnetic_atom": 0.02, "easy_axis": "b", "hard_axis": "c", "direction_is_clear_of_the_known_error": false, "orbital_moments_μB": {"spins along b": {"Mn": 0.002}, "spins along a": {"Mn": 0.003}}}, "ground_state": {"method": "r²SCAN+U", "program": "dft", "energy_above_hull_meV_per_atom": 21, "magnetic_order": "antiferromagnetic"}, "notes_on_the_results": {"notes": ["In the calculated order, spins are opposed in all of the Mn–Mn pairs at 3.01 Å. The real crystal's pattern can be another.", "Spin–orbit coupling is added to the collinear state by second variation. In r²SCAN the spin moments within atomic spheres are Mn ±4.18, O2 ±0.05 μB. This calculation leaves out the U, so its moments and gap differ from the ground state's. Without spin–orbit coupling, and on a rough k-mesh, the gap is about 2.5 eV.", "The easiest direction comes out as b. Spins along a cost 0.0205 meV per magnetic atom more, and along c, the hardest, 0.1485. The barrier between the first two is K = 0.042 MJ/m³. K is less than semilocal functionals usually miss by in an insulator, so which direction is easier isn't settled.", "In meV per magnetic atom, the energy along a less that along b is made of +0.0131 from spin–orbit coupling in second variation and +0.0074 from the dipolar fields between the atoms (without a sample's shape). Half the change in each element's spin–orbit energy is Mg +0.0000, Mn +0.0132, O −0.0002. That splits what two elements cause together equally between them, and would add up to the first part if second order were exact.", "Orbital moments are means over a site's atoms, projected on orthogonalised (Löwdin) atomic orbitals, in second variation, and positive where parallel to the atom's spin.", "The dipolar part is summed over the spin density of the run without spin–orbit coupling. It leaves out each atom's field on itself, taking an atom to be all the points that lie nearest to it. With touching spheres as the atoms, it would be +0.0086 meV per magnetic atom, in place of +0.0074.", "In its projected form, r²SCAN sees the spin density only along the direction that is being tested, so a tilt of the spins away from that direction has no exchange field.", "The finest k-mesh has 512 points, with a smearing of 0.05 eV. The directions are compared by their free energies at that smearing. The PAW data and the cutoff, of 594 eV, are the defaults of the DFT code."]}, "run_times": {"this_property": ["r²SCAN single point (16 atoms, 64 k-points, spin-polarised): 48 s on 4 vCPUs (Intel Xeon).", "NumPy and SciPy, dipolar sum over the spin density: 37 s on 4 vCPUs (Intel Xeon).", "r²SCAN single point with force-theorem magnetic anisotropy, continued from the converged state, 2 runs (16 atoms, 64 k-points, spin-polarised): 3.5 min and 7.1 min (512-point k-mesh for the non-self-consistent bands) on 4 vCPUs (Intel Xeon).", "Together these used 48 vCPU-minutes."]}}